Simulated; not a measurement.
{"formula": "Ge8Se7S", "space_group": "P-1", "property": "point defect", "of": {"defect": "S vacancy"}, "method": {"name": "DD-RSH-CAM supercell at one k-point, with the atoms relaxed from where r²SCAN+rVV10 left them after a search in PBEsol, and corrected for its size, with r²SCAN+rVV10's changes of energy in a larger supercell of 192 atoms", "program": "VASP 6.6.1, with our DFT code for the band gap and the permittivities, and pydefect 0.10.1 for the correction", "known_error": "Seven anion vacancies' levels were 0.2 eV from measured ones on average; those tests had no larger supercell and no relaxation in the hybrid."}, "notes": ["Charges from +2 to −2 were calculated, in a supercell of 96 atoms whose images lie 12.4 Å apart. There, at one mean-value k-point, away from Γ, VASP relaxed 15 defect structures with PBEsol, and then, with r²SCAN+rVV10, the best at each charge that the defect held. A relaxation stops, often at its first step in the second functional, once it is predicted to gain under 4 meV more in the first or 8 meV in the second, and that gain is counted. One that runs out of steps may have up to 50 meV left. The size correction (after Kumagai and Oba) uses a static permittivity of 17 to 22 by axis."], "caution": "Some of these results are doubtful; see the notes after them.", "structure": {"cell": {"a": 8.805, "b": 8.805, "c": 11.539, "alpha": 73.81, "beta": 73.65, "gamma": 62.17}, "sites": [["Ge", "2i", 0.088, 0.2162, 0.1227], ["Ge", "2i", 0.0898, 0.4721, 0.6256], ["Ge", "2i", 0.1533, 0.0244, 0.8768], ["Ge", "2i", 0.1587, 0.7781, 0.3762], ["Ge", "2i", 0.3332, 0.7267, 0.6297], ["Ge", "2i", 0.3495, 0.4641, 0.1214], ["Ge", "2i", 0.4004, 0.2845, 0.8785], ["Ge", "2i", 0.409, 0.0274, 0.3754], ["Se", "2i", 0.0305, 0.5211, 0.1459], ["Se", "2i", 0.1023, 0.0964, 0.3512], ["Se", "2i", 0.1471, 0.1537, 0.6481], ["Se", "2i", 0.2808, 0.7701, 0.1469], ["Se", "2i", 0.358, 0.3437, 0.3496], ["Se", "2i", 0.3936, 0.4076, 0.6505], ["Se", "2i", 0.4698, 0.9778, 0.8529], ["S", "2i", 0.2156, 0.7361, 0.8467]], "relaxed_in": "r²SCAN+rVV10", "starting_structure": "an ordered model of a disordered alloy, made by putting other elements into a structure from the Materials Project or the Crystallography Open Database and relaxing it with the learned potential PET-OMat"}, "values": {"host_band_gap_eV": 1.41, "stable_charges": [2, 0, -1, -2], "further_charges_may_be_stable": true, "transition_levels": [{"charges": "+2/0", "above_valence_band_eV": 0.59, "below_conduction_band_eV": 0.82}, {"charges": "0/-1", "above_valence_band_eV": 0.86, "below_conduction_band_eV": 0.55}, {"charges": "-1/-2", "above_valence_band_eV": 1.03, "below_conduction_band_eV": 0.38}]}, "ground_state": {"method": "r²SCAN+rVV10", "program": "our DFT code", "energy_above_hull_meV_per_atom": 30, "magnetic_order": "none"}, "notes_on_the_results": {"notes": ["VASP then relaxed the perfect cell and five of the defect's structures in DD-RSH-CAM, on the same lattice but without dispersion forces. The perfect cell's atoms moved by up to 0.03 Å, which gained 0.15 eV, and the defect's structures were given the same moves beforehand. The valence-band top is the perfect cell's highest level, moved by r²SCAN's step from its k-point to the true top. The gap of 1.41 eV is DD-RSH-CAM's by our DFT code on r²SCAN's structure, plus the 0.04 eV by which relaxing widened it at the cell's k-point. DD-RSH-CAM's share of exact exchange falls from 100% at short range to 8% at long range, which is the inverse of the crystal's electronic permittivity, and is half way between at 0.4 Å.", "With r²SCAN+rVV10, VASP also relaxed the states that are stable or nearly so in a larger supercell, of 192 atoms whose images lie 16.4 Å apart, and corrected them likewise. That changed their energies by −0.06 eV at +2, 0.00 eV at +1, −0.01 eV at 0, −0.03 eV at −1 and −0.01 eV at −2. DD-RSH-CAM wasn't run in that cell, and its energies at those charges are given the same changes.", "As the Fermi level rises through the gap, the defect's charge goes from +2 to 0, then −1, then −2. (+2/0) lies 0.59 eV above the valence-band top and 0.82 eV below the conduction-band bottom. It takes more than one electron at once, but there the charge +1 lies 0.09 eV higher, so near that a negative U isn't shown. (0/−1) lies 0.86 eV above the valence-band top and 0.55 eV below the conduction-band bottom. (−1/−2) lies 1.03 eV above the valence-band top and 0.38 eV below the conduction-band bottom.", "Counting from the valence-band top, the study from r²SCAN+rVV10's energies, in HSE06's gap of 1.4 eV, has (+2/0) at 0.42 eV; (0/−1) at 0.81 eV; (−1/−2) at 0.98 eV. That puts (+2/0) 0.99 eV, (0/−1) 0.60 eV and (−1/−2) 0.43 eV below HSE06's conduction-band bottom.", "At a charge of +2, its 3 nearest Ge (at first 2.42 Å away) move by 0.6 to 0.9 Å outwards. At a charge of 0, its 3 nearest Ge (at first 2.42 Å away) move about 0.35 Å inwards. At a charge of −1, with one unpaired electron and 42% of the atoms' spin on one Ge, one Ge atom nearby moves 1.9 Å towards the site, and then has 2 Ge at 2.54 to 2.63 Å and 1 Se at 2.59 Å. At a charge of −2, one Ge atom nearby moves 1.9 Å, into the empty site, and then has 2 Ge at 2.56 to 2.59 Å and 1 Se at 2.69 Å.", "The defect's own relaxation in DD-RSH-CAM gained 0.03 eV at +2, 0.02 eV at +1, 0.01 eV at 0, 0.03 eV at −1 and 0.03 eV at −2.", "The following capture's numbers are only for information, and aren't settled, since one of its two states isn't counted as stable. At a charge of +2 the defect can capture an electron from the conduction-band bottom, which frees 0.73 eV. The atoms then rearrange, by 17.1 amu^½ Å in mass-weighted distance, and give 0.47 eV to phonons, so the emission peaks at 0.25 eV. Of that relaxation, 0.03 eV is the correction for the cell's size, mostly for the ions' polarisation beyond it. The motion and its forces are only those within the cell. An atom moves by 1.5 Å or more, so that distance is too long if a like site lies nearer. By the forces that set off that motion, the phonons' mean energy is 7 meV, and so the Huang–Rhys factor is 65. That makes the band 0.14 eV wide at half its height in the cold, and 0.37 eV at 300 K. The two states' parabolas cross 0.03 eV up, which is the classical barrier to capture without light. Any error in DD-RSH-CAM's gap passes into these energies. This capture is at the level (+2/+1), 0.68 eV above the valence-band top and 0.73 eV below the conduction-band bottom. That isn't among the levels above, since the state at a charge of +1 misses being stable by 0.09 eV where it comes nearest. In that state, with one unpaired electron and 65% of the atoms' spin on two Ge, one Ge atom nearby moves 1.0 Å towards the site, and then has 2 Se at 2.47 to 2.53 Å and 1 Ge at 2.79 Å, while one other Ge atom moves 0.7 Å away from the site.", "At a charge of −2 it has in effect become Ge on S's site beside a vacancy of Ge. No barrier to that change was calculated, so a plain vacancy may persist, with other levels. Only the nearest neighbours are listed, so longer bonds may be left out.", "The charge −1 is stable by only 0.09 eV, which is within this method's error, so it may not be stable at all.", "The remaining notes are on the crystal's structure and ground state.", "At its size, the gap in r²SCAN+rVV10 is typically 20 to 40% too narrow, by our tests, and can be under half the real one."]}, "run_times": {"this_property": ["Our DFT code, r²SCAN DFPT permittivity and Born charges with their ground state (32 atoms, 48 k-points, 100-point k-mesh for the density and further k-points of its own for the field's response): 9.8 min on 32 vCPUs (AMD EPYC).", "Our DFT code, RPA@r²SCAN dielectric matrix at one q-point with its ground state (32 atoms, 1 k-point, 3,118 empty bands, 100 eV screening cutoff): 2.0 min on 16 vCPUs (AMD EPYC).", "Our DFT code, DD-RSH-CAM single point (32 atoms, 12 k-points): 5.9 min on 32 vCPUs (Intel Xeon).", "Our DFT code, DD-RSH-CAM's screened stand-in single point with band energies (32 atoms, 12 k-points, bands at 9 k-points): 7.8 min on 32 vCPUs (AMD EPYC).", "Our DFT code, r²SCAN single point, 2 runs (32 atoms): 56 s (18 k-points) and 95 s (60 k-points) on 4 vCPUs (Intel Xeon).", "Our DFT code, r²SCAN single point with band energies (32 atoms, 18 k-points, bands at 68 k-points): 4 s on one H100 GPU.", "Our DFT code, r²SCAN single point with band energies, 2 runs (32 atoms): 54 s (32 k-points, bands at 4 k-points) and 77 s (18 k-points, bands at 52 k-points) on 4 vCPUs (Intel Xeon 6975P-C).", "Our DFT code, HSE06 single point with band energies (32 atoms, 12 k-points, bands at 9 k-points): 14 min on 32 vCPUs (Intel Xeon).", "Our DFT code, r²SCAN DFPT Γ-point phonons, permittivity and Born charges with their ground state (32 atoms, 48 k-points, 100-point k-mesh for the density and further k-points of its own for the field's response): 9.6 min on 32 vCPUs (AMD EPYC).", "pydefect, finite-size charge corrections, 24 runs: 2 to 4 s each on 4 vCPUs, summing to 66 s.", "Its runs, timed or not, include those on the perfect crystal, and the semilocal search for the defect's structures."]}}